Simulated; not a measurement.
{"formula": "CaVBr4", "space_group": "C2/m", "property": "band gap", "method": {"name": "HSE06, without phonons or spin–orbit coupling", "program": "dft", "known_error": "In our tests on 44 magnetic insulators of 3d metals, HSE06 missed the measured gap, mostly an edge of absorption, by 0.7 eV on average, and was usually too wide."}, "notes": ["Whether the gap is direct is judged in the zone of the magnetic cell, which is twice as large as the crystal's primitive cell and folds its bands.", "Excitations within a partly filled d shell can absorb light far below this gap.", "The remaining notes are on the crystal's structure and ground state.", "r²SCAN+U+rVV10 can choose the wrong magnetic order, or give one to a crystal that really has none."], "caution": "The crystal's structure or ground state is in some doubt; see the notes after the results.", "values": {"band_gap_eV": 4.09, "gap_type": "indirect", "least_direct_gap_eV": 4.15, "sizes_of_the_largest_moments_within_atomic_spheres_μB": {"V": 2.61}}, "structure": {"cell": {"a": 14.314, "b": 3.99, "c": 6.933, "beta": 119.06}, "sites": [["Ca", "2a", 0, 0, 0], ["V", "2d", 0, 0.5, 0.5], ["Br", "4i", 0.1204, 0, 0.4749], ["Br", "4i", 0.3755, 0, 0.0638]], "relaxed_in": "r²SCAN+U+rVV10 (U = 1 eV on V)", "starting_structure": "a calculated one from the Alexandria database"}, "ground_state": {"method": "r²SCAN+U+rVV10", "program": "dft", "energy_above_hull_meV_per_atom": 23, "band_gap_eV": 3.05, "magnetic_order": "antiferromagnetic", "kind_of_order_is_decided_in_this_method": false}, "notes_on_the_results": {"notes": ["The remaining notes are on the crystal's structure and ground state.", "The magnetic order is undecided, since the lowest states are too close to rank with confidence.", "The gap depends on the order: in r²SCAN+U+rVV10 and on the same k-points, another state, with a net moment of 3.0 μB per formula unit, has a gap that is 0.19 eV narrower."]}, "run_times": {"this_property": ["HSE06 single point with band energies (12 atoms, 25 k-points, bands at 10 k-points, spin-polarised): 87 s on 16 vCPUs (Intel Xeon)."]}}